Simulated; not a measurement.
{"formula": "C22H17N", "space_group": "C2", "property": "band gap", "method": {"name": "HSE06, without phonons or spin–orbit coupling, but for the values that name the coupling", "program": "dft", "known_error": ""}, "notes": ["HSE06's band edges were sought on its k-mesh, at points where the ground state's bands lie at or near their edges, and where its own levels pointed to a narrower gap. So a place that symmetry doesn't fix is usually taken from those bands, and is only rough.", "Coordinates of k are in the reciprocal axes of the conventional cell."], "values": {"band_gap_eV": 3.6, "gap_type": "indirect, but nearly direct", "valence_top_at": "near k = (0.5, 0, −0.02)", "conduction_bottom_at": "near k = (0.6, 0, 0.13)", "least_direct_gap_eV": 3.61, "least_direct_gap_at": "near k = (0.49, 0, 0.02)", "band_gap_with_spin_orbit_eV": 3.6}, "structure": {"cell": {"a": 10.954, "b": 11.645, "c": 5.832, "beta": 93.58}, "sites": [["C", "2a", 0, 0, 0], ["C", "2a", 0, 0.2375, 0], ["C", "4c", 0.0432, 0.0594, 0.1955], ["C", "4c", 0.0434, 0.1788, 0.1962], ["C", "4c", 0.0449, 0.5417, 0.9187], ["C", "4c", 0.0721, 0.4284, 0.8698], ["C", "4c", 0.1619, 0.3864, 0.7157], ["C", "4c", 0.1604, 0.8221, 0.5861], ["C", "4c", 0.1748, 0.4459, 0.5097], ["C", "4c", 0.1724, 0.7617, 0.3826], ["C", "4c", 0.2397, 0.293, 0.7674], ["C", "4c", 0.2374, 0.9145, 0.6398], ["H", "2a", 0, 0.9069, 0], ["H", "4c", 0.0774, 0.0129, 0.347], ["H", "4c", 0.0779, 0.2266, 0.3461], ["H", "4c", 0.0896, 0.6149, 0.8472], ["H", "4c", 0.0903, 0.7986, 0.7005], ["H", "4c", 0.1137, 0.5165, 0.4658], ["H", "4c", 0.1122, 0.6902, 0.3374], ["H", "4c", 0.2329, 0.2462, 0.9267], ["H", "4c", 0.229, 0.9623, 0.7975], ["N", "2a", 0, 0.36, 0]], "relaxed_in": "r²SCAN+rVV10", "starting_structure": "a measured one from the Crystallography Open Database"}, "ground_state": {"method": "r²SCAN+rVV10", "program": "dft", "energy_above_hull_meV_per_atom": 170, "band_gap_eV": 2.94, "magnetic_order": "none"}, "notes_on_the_results": {"notes": ["At their nearest, the two edges' k-points lie 0.18 Å⁻¹ apart.", "Spin–orbit coupling doesn't change the gap in r²SCAN on this structure, and so is taken not to change HSE06's."]}, "run_times": {"this_property": ["HSE06 single point with band energies (40 atoms, 36 k-points, bands at 7 k-points): 42 s on 16 vCPUs (AMD EPYC).", "r²SCAN single point (40 atoms, 30 k-points): 12 s on 4 vCPUs (AMD EPYC).", "r²SCAN single point (40 atoms, 120 k-points): 16 s on 16 vCPUs (AMD EPYC).", "r²SCAN single point with band energies, 3 runs (40 atoms, 30 k-points): from 11 s (bands at 20 k-points) to 16 s (bands at 66 k-points) on 16 vCPUs (AMD EPYC), summing to 39 s.", "r²SCAN+SOC single point with band energies (40 atoms, 30 k-points, with a search for the band edges over many further k-points): 69 s on 16 vCPUs (AMD EPYC).", "Together these used 45 vCPU-minutes.", "Of these, the runs added for a study of the band edges with spin–orbit coupling (methods run: r²SCAN, r²SCAN+SOC) used 34 vCPU-minutes.", "A calculation may also rest on runs that weren't added for it."]}}